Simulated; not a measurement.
{"formula": "RaAt2", "space_group": "Fm-3m", "property": "refractive index and optical absorption", "method": {"name": "r²SCAN with spin–orbit coupling, by independent particles, with the shift that would give HSE06's gap without the coupling, and without excitons, local fields or phonons", "program": "dft", "known_error": "In our tests it missed 15 measured gaps of compounds of Tl, Pb or Bi by 0.4 eV on average, mostly too low, and eight refractive indices were 4% too high."}, "notes": ["Each transition is smeared by 0.1 eV, which limits how well an onset is placed.", "The onsets rest on HSE06's gap, which is too narrow in such halides, and leave out excitons, which lower a real edge and so take back part of that error. In our tests on five, that gap lay from 1.5 eV under the measured edge of absorption to 0.3 above it.", "The remaining notes are on the crystal's structure and ground state.", "Nearly all the compounds of At and Ra from which the hull is built are copies of like elements' compounds, so a missing competing phase is likelier than usual.", "Spin–orbit coupling, left out unless a result names it, is strong in At. In our r²SCAN tests it raised four astatides' formation energies by 0.2 eV per At atom, lowered KAtF₄'s by as much, and narrowed the astatides' gaps by up to 0.9 eV.", "The gap in r²SCAN+rVV10 is typically 20 to 30% too narrow, by our tests.", "With spin–orbit coupling a gap in r²SCAN+rVV10 is usually too narrow, so it needn't be nearer the real one than the gap without."], "caution": "The crystal's structure or ground state is in some doubt; see the notes after the results.", "values": {"refractive_index_at_long_wavelengths": 2.09, "electronic_permittivity": 4.35, "refractive_index_at_589_nm": 2.21, "abbe_number": 11, "onset_of_direct_absorption_at_1_per_μm_eV": 2.89, "onset_above_band_gap_eV": 0.05, "onset_of_direct_absorption_at_10_per_μm_eV": 3.65, "direct_absorption_at_589_nm_per_μm": 0, "efficiency_of_an_ideal_solar_cell_0.5_μm_thick_by_direct_absorption_percent": 5.6}, "structure": {"cell": {"a": 8.629}, "sites": [["Ra", "4a", 0, 0, 0], ["At", "8c", 0.25, 0.25, 0.25]], "relaxed_in": "r²SCAN+rVV10", "starting_structure": "a guess, made by putting other elements into another crystal's structure, with its cell estimated from like compounds, by learned potentials and a fit to DFT's volumes"}, "ground_state": {"method": "r²SCAN+rVV10", "program": "dft", "energy_above_hull_meV_per_atom": 39, "magnetic_order": "none"}, "notes_on_the_results": {"notes": ["Every transition is moved up by 0.24 eV, which without the coupling would make the least direct gap 3.74 eV, as in HSE06. The coupling narrows r²SCAN's least direct gap by 0.88 eV, to 2.62 eV, which the shift makes 2.87 eV. It narrows r²SCAN's band gap by 0.58 eV, and the same change turns the 3.42 eV in HSE06 into 2.85 eV.", "Up to 10 eV, the mean ε₂, smoothed by 0.1 eV, has peaks of 7.7 at 5.3 eV and 5.3 at 6.6 eV.", "Sunlight (AM1.5G) offers 2.8 mA/cm² above the band gap of 2.85 eV, of which a film 500 nm thick on a mirror, with no reflection at its front, absorbs 2.4. With only the radiative loss of a perfect absorber with that gap, a film's efficiency would be 5.6%.", "Without the coupling, by the same functional and shift, absorption would reach 1 per μm at 3.75 eV, which is 0.33 eV above its band gap of 3.42 eV; the index at 589 nm would be 2.12; the Abbe number would be 17.0; a film's efficiency would be 0.3%.", "The remaining notes are on the crystal's structure and ground state.", "The crystal lies 39 meV per atom above another structure of this formula, one built by analogy with a form of BaI₂, in space group Pnma."]}, "run_times": {"this_property": ["r²SCAN single point, 2 runs (3 atoms): 2 s (4×4×4 k-mesh) and 4 s (6×6×6 k-mesh) on 4 vCPUs (Intel Xeon).", "r²SCAN single point with band energies, 2 runs (3 atoms, 4×4×4 k-mesh): 6 s (bands at 12 k-points) and 8 s (bands at 32 k-points) on 4 vCPUs (Intel Xeon).", "HSE06 single point with band energies (3 atoms, 3×3×3 k-mesh, bands at 4 k-points): 6 s on 16 vCPUs (Intel Xeon).", "r²SCAN+SOC single point with band energies (3 atoms, 4×4×4 k-mesh, with a search for the band edges over many further k-points): 22 s on 16 vCPUs (Intel Xeon).", "r²SCAN+SOC single point with independent-particle optics (3 atoms, 5×5×5 k-mesh, 30×30×30 k-mesh for the optics, 64 empty bands): 17 min on 16 vCPUs (Intel Xeon).", "r²SCAN single point with independent-particle optics (3 atoms, 5×5×5 k-mesh, 30×30×30 k-mesh for the optics, 32 empty bands): 2.2 min on 16 vCPUs (Intel Xeon).", "r²SCAN single point with independent-particle optics (3 atoms, 5×5×5 k-mesh, 32 empty bands, k·p interpolation between the k-points): 33 s on 4 vCPUs (Intel Xeon).", "Together these used 5.4 vCPU-hours."]}}